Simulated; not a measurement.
{"formula": "La3Al3Ge2", "space_group": "Cmcm", "property": "optical response and colour of a metal", "method": {"name": "r²SCAN", "program": "dft", "known_error": "In our tests on 21 metals, its reflectance near 633 nm missed the measured one by 4 percentage points in the median, but by 19 to 28 in copper, TiN and AuAl₂, and in an earlier test by 38 in VN."}, "notes": ["The spectrum is that of independent particles, without local fields or spin–orbit coupling. The free electrons' damping isn't calculated, but taken as 0.1 eV. The transitions between bands are smeared by 0.1 eV, and their lifetimes, which would smooth peaks and dips, are left out.", "A reflectance is a flat surface's at normal incidence, and the colour is that of its mirror reflection in daylight. They and ε are means over polarisations. The film is free-standing and has that mean ε, and the sunlight is AM1.5G. The sphere is far smaller than the wavelength, and a value for a range is a mean over photon energy.", "r²SCAN misplaces the f levels of La, so the transitions from or to them are unreliable.", "The lowest plasmon is taken as the first energy at which ε₁ rises through zero with an ε₂ under 2, or under 5 if that zero is sharp. The strongest peak of energy loss can lie far higher. Over 8 eV ε₁ often grazes zero, so the plasmon can be many eV wide, and another zero could have counted. Its energy hasn't been tested against measurement."], "values": {"unscreened_plasma_energy_of_free_electrons_eV": 2.54, "least_unscreened_plasma_energy_over_polarisations_eV": 2.4, "polarisation_of_plasmon_and_onset": "along a", "lowest_plasmon_eV": 13.25, "interband_onset_eV": null, "reflectance_percent": {"450 nm": 46, "550 nm": 46, "633 nm": 49, "650 nm": 50}, "permittivity_at_633_nm": {"ε1": 2.2, "ε2": 17}, "interband_ε2": {"0.5 eV": 40, "0.75 eV": 33, "1 eV": 26, "1.25 eV": 22, "1.5 eV": 19, "2 eV": 17, "3 eV": 15, "5 eV": 8.1}, "colour_CIELAB": {"L*": 74, "a*": 2, "b*": 0, "C*": 2}, "sunlight_absorbed_by_an_opaque_piece_percent": 49, "daylight_through_a_10_nm_film_percent": 28, "width_of_hyperbolic_range_eV": 0.0, "absorption_of_a_small_sphere_in_water_um2_per_um3": {"400 to 700 nm": 15, "700 to 1350 nm": 5.9}, "mean_interband_ε2_from_800_to_2500_nm": 27}, "structure": {"cell": {"a": 4.206, "b": 11.803, "c": 16.437}, "sites": [["La", "4c", 0, 0.0551, 0.25], ["La", "8f", 0, 0.3492, 0.0898], ["Al", "4c", 0, 0.7828, 0.25], ["Al", "8f", 0, 0.0648, 0.0595], ["Ge", "8f", 0, 0.3556, 0.6203]], "relaxed_in": "r²SCAN", "starting_structure": "a calculated one from the Alexandria database"}, "ground_state": {"method": "r²SCAN", "program": "dft", "energy_above_hull_meV_per_atom": 68, "magnetic_order": "none"}, "notes_on_the_results": {"notes": ["The free electrons' plasma energy is 2.54 eV (2.7 along a, 2.5 along b and 2.4 along c). The plasmon is given for light polarised along a, where the crystal conducts best. That polarisation's ε₁ first rises through zero at 1.09 eV, but with an ε₂ of 20 that is too damped to count as a plasmon. The lowest zero that is sharp, or has little loss, is the plasmon at 13.25 eV.", "For light polarised along a, the ε₂ of the transitions between bands is already over 1 at 0.3 eV, the lowest energy that is looked at, so no onset is given. A clear window, in which it stays under 1 just above the plasmon, is looked for only where the plasmon lies under 5 eV.", "At 633 nm, depending on the polarisation, it reflects 52% along a, 44% along b and 50% along c, a contrast of 8 points.", "The absorption of a small sphere of it in water has no strong, clear peak between 0.5 and 5 eV, but rises to 65 μm² per μm³ by 5 eV. The sphere's plasmon needs ε₁ near −3.5 and a small ε₂.", "From 3.01 eV to 3.86 eV, ε₁ is negative for one polarisation and positive for another, and that is the widest of several such stretches. But to count as hyperbolic it has to be larger in size than ε₂ in both, and no such range is 0.05 eV wide. Within that stretch it comes nearest at 3.32 eV, where ε is −2.2 + 15i along a, 1.8 + 12i along b and −0.01 + 13i along c."]}, "run_times": {"this_property": ["r²SCAN single point with independent-particle optics (16 atoms, 160 k-points, 40-point k-mesh for the optics, 257 bands, k·p interpolation between the k-points): 46 s on 16 vCPUs (AMD EPYC)."]}}